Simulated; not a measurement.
{"material": "amorphous Si₀.₅Sr₀.₅O₁.₀₉N₀.₂₇ on GaN", "family": "amorphous insulators on GaN and silicon carbide", "design": {"channel": "GaN", "host": "Si", "guest": "Sr", "share": 0.5, "nitrogen": 0.2}, "what": "one periodic stack of amorphous Si₀.₅Sr₀.₅O₁.₀₉N₀.₂₇ and GaN(0001), with two interfaces", "formula": "Ga120Sr25H18N136O60Si25", "method": "Quenched from the melt with the learned potential PET-MAD, and partly relaxed in r²SCAN with the channel's inner planes held. The barriers use this stack's line-up, HSE06 edges for the channel, and dielectric-dependent PBE0 edges for the vibrating glass. The channel is two mirrored halves, whose backs are capped with hydrogen and face each other across a gap.", "check_against_measurements": {"summary": "Barriers for holes were compared with 18 photoemission values from three groups, mostly of simple oxides on GaN. A change of insulator within one group's values was 0.63 eV off, against 1.03 eV for predicting no change, but among the metal oxides alone it was hardly better than predicting no change. Barriers for electrons failed the same check (1.6 eV off, no better than no change), and oxynitrides, the interface's own dipole and the other properties are unchecked.", "properties": {"barrier for holes": {"bar": "missed, with an error in a change of 0.63 eV, where 0.5 was allowed and predicting no change gives 1.03", "least_change_taken_as_resolved": "0.65 eV"}}, "failed": {"barrier for electrons": "an error in a change of 1.63 eV, against a bar of 0.50 and 1.60 for predicting no change"}}, "caveats": ["By our own rule, a cell is partly crystallised if its cations' strongest Bragg peak is over half a perfect crystal's. Glassy ones have 0.15 to 0.4 of it, and some lie between.", "The hybrid's gaps of these glasses can miss those of real films by about 2 eV either way. Silica's is 9.9 eV against a measured 8.9 (Afanas'ev and Stesmans, 2000), and MgO's barriers on GaN are 2.3 eV for holes and 0.1 for electrons, against a measured 1.2 and 2.8 (Supardan and colleagues, 2019)."], "caution": "Some of these results are doubtful; see the notes after them.", "against_photoemission": "This very pair wasn't compared. In the check's SiO₂ on GaN, the barrier for holes is within 0.1 eV of the median of 2 series of measurements (whose values span 1.2 eV). Nitrogen moves the valence edge, and this design may miss by another amount.", "quench_ps": 13.8, "partly_crystallised": false, "strongest_bragg_peak_of_the_cations": 0.149, "barriers_ev": {"electrons": 2.437, "holes": 0.002}, "r2scan_gap_at_one_k_point_ev": 0.842, "largest_force_left_ev_angstrom": 0.151, "structure_from_learned_potential": {"lattice_angstrom": [[9.567, 5.524, 0.0], [-9.567, 5.524, 0.0], [0.0, 0.0, 48.754]], "sites_fractional": [["Ga", 0.9936, 0.4942, 0.5753], ["Ga", 0.1692, 0.8398, 0.5733], ["Ga", 0.9965, 0.9995, 0.5735], ["Ga", 0.1605, 0.3262, 0.5752], ["Ga", 0.3315, 0.6634, 0.5808], ["Ga", 0.3368, 0.1641, 0.5757], ["Ga", 0.4988, 0.4923, 0.5746], ["Ga", 0.6625, 0.8298, 0.5751], ["Ga", 0.4989, 0.998, 0.5731], ["Ga", 0.6664, 0.3314, 0.5733], ["Ga", 0.8325, 0.6697, 0.5759], ["Ga", 0.8279, 0.1643, 0.5736], ["N", 0.165, 0.6647, 0.565], ["N", 0.3348, 0.0007, 0.5601], ["N", 0.1671, 0.1627, 0.5628], ["N", 0.3299, 0.4966, 0.5646], ["N", 0.4948, 0.8257, 0.5632], ["N", 0.499, 0.3293, 0.5606], ["N", 0.6634, 0.6634, 0.5627], ["N", 0.8295, 0.997, 0.5617], ["N", 0.6642, 0.1637, 0.5605], ["N", 0.8333, 0.5042, 0.5622], ["N", 0.9986, 0.8344, 0.562], ["N", 0.9989, 0.3322, 0.5614], ["Ga", 0.1673, 0.666, 0.5232], ["Ga", 0.3339, 0.0009, 0.5212], ["Ga", 0.1676, 0.1664, 0.5221], ["Ga", 0.333, 0.5004, 0.5232], ["Ga", 0.4987, 0.8314, 0.5226], ["Ga", 0.4996, 0.3325, 0.5215], ["Ga", 0.6663, 0.666, 0.5223], ["Ga", 0.8325, 0.9995, 0.5216], ["Ga", 0.6662, 0.1663, 0.5212], ["Ga", 0.8336, 0.501, 0.5221], ["Ga", 0.9996, 0.8331, 0.5217], ["Ga", 0.0002, 0.3336, 0.5217], ["N", 0.0, 0.5, 0.5091], ["N", 0.1667, 0.8333, 0.5091], ["N", 0.0, 0.0, 0.5091], ["N", 0.1667, 0.3333, 0.5091], ["N", 0.3333, 0.6667, 0.5091], ["N", 0.3333, 0.1667, 0.5091], ["N", 0.5, 0.5, 0.5091], ["N", 0.6667, 0.8333, 0.5091], ["N", 0.5, 0.0, 0.5091], ["N", 0.6667, 0.3333, 0.5091], ["N", 0.8333, 0.6667, 0.5091], ["N", 0.8333, 0.1667, 0.5091], ["Ga", 0.0, 0.5, 0.4689], ["Ga", 0.1667, 0.8333, 0.4689], ["Ga", 0.0, 0.0, 0.4689], ["Ga", 0.1667, 0.3333, 0.4689], ["Ga", 0.3333, 0.6667, 0.4689], ["Ga", 0.3333, 0.1667, 0.4689], ["Ga", 0.5, 0.5, 0.4689], ["Ga", 0.6667, 0.8333, 0.4689], ["Ga", 0.5, 0.0, 0.4689], ["Ga", 0.6667, 0.3333, 0.4689], ["Ga", 0.8333, 0.6667, 0.4689], ["Ga", 0.8333, 0.1667, 0.4689], ["N", 0.1667, 0.6667, 0.4558], ["N", 0.3333, 1.0, 0.4558], ["N", 0.1667, 0.1667, 0.4558], ["N", 0.3333, 0.5, 0.4558], ["N", 0.5, 0.8333, 0.4558], ["N", 0.5, 0.3333, 0.4558], ["N", 0.6667, 0.6667, 0.4558], ["N", 0.8333, 1.0, 0.4558], ["N", 0.6667, 0.1667, 0.4558], ["N", 0.8333, 0.5, 0.4558], ["N", 0.0, 0.8333, 0.4558], ["N", 1.0, 0.3333, 0.4558], ["Ga", 0.1667, 0.6667, 0.4157], ["Ga", 0.3333, 1.0, 0.4157], ["Ga", 0.1667, 0.1667, 0.4157], ["Ga", 0.3333, 0.5, 0.4157], ["Ga", 0.5, 0.8333, 0.4157], ["Ga", 0.5, 0.3333, 0.4157], ["Ga", 0.6667, 0.6667, 0.4157], ["Ga", 0.8333, 1.0, 0.4157], ["Ga", 0.6667, 0.1667, 0.4157], ["Ga", 0.8333, 0.5, 0.4157], ["Ga", 0.0, 0.8333, 0.4157], ["Ga", 1.0, 0.3333, 0.4157], ["N", 0.0, 0.5, 0.4025], ["N", 0.1667, 0.8333, 0.4025], ["N", 0.0, 0.0, 0.4025], ["N", 0.1667, 0.3333, 0.4025], ["N", 0.3333, 0.6667, 0.4025], ["N", 0.3333, 0.1667, 0.4025], ["N", 0.5, 0.5, 0.4025], ["N", 0.6667, 0.8333, 0.4025], ["N", 0.5, 0.0, 0.4025], ["N", 0.6667, 0.3333, 0.4025], ["N", 0.8333, 0.6667, 0.4025], ["N", 0.8333, 0.1667, 0.4025], ["Ga", 0.0, 0.5, 0.3624], ["Ga", 0.1667, 0.8333, 0.3624], ["Ga", 0.0, 0.0, 0.3624], ["Ga", 0.1667, 0.3333, 0.3624], ["Ga", 0.3333, 0.6667, 0.3624], ["Ga", 0.3333, 0.1667, 0.3624], ["Ga", 0.5, 0.5, 0.3624], ["Ga", 0.6667, 0.8333, 0.3624], ["Ga", 0.5, 0.0, 0.3624], ["Ga", 0.6667, 0.3333, 0.3624], ["Ga", 0.8333, 0.6667, 0.3624], ["Ga", 0.8333, 0.1667, 0.3624], ["N", 0.1667, 0.6667, 0.3493], ["N", 0.3333, 1.0, 0.3493], ["N", 0.1667, 0.1667, 0.3493], ["N", 0.3333, 0.5, 0.3493], ["N", 0.5, 0.8333, 0.3493], ["N", 0.5, 0.3333, 0.3493], ["N", 0.6667, 0.6667, 0.3493], ["N", 0.8333, 1.0, 0.3493], ["N", 0.6667, 0.1667, 0.3493], ["N", 0.8333, 0.5, 0.3493], ["N", 0.0, 0.8333, 0.3493], ["N", 1.0, 0.3333, 0.3493], ["H", 0.3333, 1.0, 0.3284], ["H", 0.1667, 0.1667, 0.3284], ["H", 0.3333, 0.5, 0.3284], ["H", 0.5, 0.8333, 0.3284], ["H", 0.6667, 0.6667, 0.3284], ["H", 0.6667, 0.1667, 0.3284], ["H", 0.8333, 0.5, 0.3284], ["H", 0.0, 0.8333, 0.3284], ["H", 1.0, 0.3333, 0.3284], ["Ga", 0.0061, 0.5051, 0.0005], ["Ga", 0.1683, 0.8371, 0.9988], ["Ga", 0.0041, 0.004, 0.9984], ["Ga", 0.1713, 0.333, 0.9951], ["Ga", 0.3333, 0.6667, 0.0025], ["Ga", 0.3338, 0.169, 0.0018], ["Ga", 0.5006, 0.4973, 0.0002], ["Ga", 0.6654, 0.8307, 0.0027], ["Ga", 0.5011, 0.9976, 0.0003], ["Ga", 0.6635, 0.3296, 0.9996], ["Ga", 0.8348, 0.6715, 0.9996], ["Ga", 0.8339, 0.1689, 0.9996], ["N", 0.1698, 0.672, 0.014], ["N", 0.3353, 0.0012, 0.0122], ["N", 0.1693, 0.1712, 0.0138], ["N", 0.334, 0.5, 0.0121], ["N", 0.4995, 0.8317, 0.0142], ["N", 0.501, 0.3336, 0.0143], ["N", 0.6665, 0.6654, 0.014], ["N", 0.832, 0.0001, 0.0121], ["N", 0.6668, 0.1655, 0.0138], ["N", 0.8338, 0.5007, 0.0111], ["N", 0.0022, 0.8345, 0.0125], ["N", 0.0041, 0.3351, 0.0113], ["Ga", 0.1669, 0.6678, 0.0538], ["Ga", 0.3334, 0.0001, 0.053], ["Ga", 0.1668, 0.1679, 0.0531], ["Ga", 0.3326, 0.4984, 0.0528], ["Ga", 0.5, 0.8334, 0.0541], ["Ga", 0.5002, 0.3332, 0.0538], ["Ga", 0.6666, 0.6658, 0.0538], ["Ga", 0.8342, 0.0008, 0.0529], ["Ga", 0.667, 0.1667, 0.0534], ["Ga", 0.8331, 0.5, 0.0526], ["Ga", 0.0007, 0.834, 0.0527], ["Ga", 0.0016, 0.3333, 0.0523], ["N", 0.0, 0.5, 0.0664], ["N", 0.1667, 0.8333, 0.0664], ["N", 0.0, 0.0, 0.0664], ["N", 0.1667, 0.3333, 0.0664], ["N", 0.3333, 0.6667, 0.0664], ["N", 0.3333, 0.1667, 0.0664], ["N", 0.5, 0.5, 0.0664], ["N", 0.6667, 0.8333, 0.0664], ["N", 0.5, 0.0, 0.0664], ["N", 0.6667, 0.3333, 0.0664], ["N", 0.8333, 0.6667, 0.0664], ["N", 0.8333, 0.1667, 0.0664], ["Ga", 0.0, 0.5, 0.1065], ["Ga", 0.1667, 0.8333, 0.1065], ["Ga", 0.0, 0.0, 0.1065], ["Ga", 0.1667, 0.3333, 0.1065], ["Ga", 0.3333, 0.6667, 0.1065], ["Ga", 0.3333, 0.1667, 0.1065], ["Ga", 0.5, 0.5, 0.1065], ["Ga", 0.6667, 0.8333, 0.1065], ["Ga", 0.5, 0.0, 0.1065], ["Ga", 0.6667, 0.3333, 0.1065], ["Ga", 0.8333, 0.6667, 0.1065], ["Ga", 0.8333, 0.1667, 0.1065], ["N", 0.1667, 0.6667, 0.1197], ["N", 0.3333, 1.0, 0.1197], ["N", 0.1667, 0.1667, 0.1197], ["N", 0.3333, 0.5, 0.1197], ["N", 0.5, 0.8333, 0.1197], ["N", 0.5, 0.3333, 0.1197], ["N", 0.6667, 0.6667, 0.1197], ["N", 0.8333, 1.0, 0.1197], ["N", 0.6667, 0.1667, 0.1197], ["N", 0.8333, 0.5, 0.1197], ["N", 0.0, 0.8333, 0.1197], ["N", 1.0, 0.3333, 0.1197], ["Ga", 0.1667, 0.6667, 0.1598], ["Ga", 0.3333, 1.0, 0.1598], ["Ga", 0.1667, 0.1667, 0.1598], ["Ga", 0.3333, 0.5, 0.1598], ["Ga", 0.5, 0.8333, 0.1598], ["Ga", 0.5, 0.3333, 0.1598], ["Ga", 0.6667, 0.6667, 0.1598], ["Ga", 0.8333, 1.0, 0.1598], ["Ga", 0.6667, 0.1667, 0.1598], ["Ga", 0.8333, 0.5, 0.1598], ["Ga", 0.0, 0.8333, 0.1598], ["Ga", 1.0, 0.3333, 0.1598], ["N", 0.0, 0.5, 0.1729], ["N", 0.1667, 0.8333, 0.1729], ["N", 0.0, 0.0, 0.1729], ["N", 0.1667, 0.3333, 0.1729], ["N", 0.3333, 0.6667, 0.1729], ["N", 0.3333, 0.1667, 0.1729], ["N", 0.5, 0.5, 0.1729], ["N", 0.6667, 0.8333, 0.1729], ["N", 0.5, 0.0, 0.1729], ["N", 0.6667, 0.3333, 0.1729], ["N", 0.8333, 0.6667, 0.1729], ["N", 0.8333, 0.1667, 0.1729], ["Ga", 0.0, 0.5, 0.2131], ["Ga", 0.1667, 0.8333, 0.2131], ["Ga", 0.0, 0.0, 0.2131], ["Ga", 0.1667, 0.3333, 0.2131], ["Ga", 0.3333, 0.6667, 0.2131], ["Ga", 0.3333, 0.1667, 0.2131], ["Ga", 0.5, 0.5, 0.2131], ["Ga", 0.6667, 0.8333, 0.2131], ["Ga", 0.5, 0.0, 0.2131], ["Ga", 0.6667, 0.3333, 0.2131], ["Ga", 0.8333, 0.6667, 0.2131], ["Ga", 0.8333, 0.1667, 0.2131], ["N", 0.1667, 0.6667, 0.2262], ["N", 0.3333, 1.0, 0.2262], ["N", 0.1667, 0.1667, 0.2262], ["N", 0.3333, 0.5, 0.2262], ["N", 0.5, 0.8333, 0.2262], ["N", 0.5, 0.3333, 0.2262], ["N", 0.6667, 0.6667, 0.2262], ["N", 0.8333, 1.0, 0.2262], ["N", 0.6667, 0.1667, 0.2262], ["N", 0.8333, 0.5, 0.2262], ["N", 0.0, 0.8333, 0.2262], ["N", 1.0, 0.3333, 0.2262], ["H", 0.3333, 1.0, 0.2471], ["H", 0.1667, 0.1667, 0.2471], ["H", 0.3333, 0.5, 0.2471], ["H", 0.5, 0.8333, 0.2471], ["H", 0.6667, 0.6667, 0.2471], ["H", 0.6667, 0.1667, 0.2471], ["H", 0.8333, 0.5, 0.2471], ["H", 0.0, 0.8333, 0.2471], ["H", 1.0, 0.3333, 0.2471], ["O", 0.1128, 0.1568, 0.7343], ["Sr", 0.5346, 0.2002, 0.6915], ["O", 0.3399, 0.6698, 0.8347], ["N", 0.9461, 0.2865, 0.8441], ["N", 0.5311, 0.9829, 0.9614], ["Si", 0.6504, 0.1521, 0.9514], ["N", 0.6652, 0.1656, 0.8636], ["Si", 0.6584, 0.6509, 0.9502], ["N", 0.1566, 0.3779, 0.8852], ["O", 0.1889, 0.8258, 0.9605], ["Si", 0.3496, 0.9999, 0.625], ["O", 0.0172, 0.6342, 0.8135], ["O", 0.8071, 0.1922, 0.9618], ["N", 0.9777, 0.1796, 0.6602], ["Si", 0.6284, 0.0017, 0.7175], ["Si", 0.0089, 0.2476, 0.8733], ["Sr", 0.5723, 0.7604, 0.8686], ["N", 0.0284, 0.0293, 0.9617], ["O", 0.4777, 0.7841, 0.7889], ["Si", 0.5299, 0.4802, 0.8357], ["O", 0.3355, 0.8776, 0.752], ["N", 0.551, 0.6142, 0.8153], ["Sr", 0.1547, 0.0691, 0.6525], ["Sr", 0.0055, 0.3604, 0.9318], ["O", 0.9826, 0.1853, 0.7757], ["N", 0.371, 0.1635, 0.6147], ["Si", 0.7741, 0.1584, 0.8404], ["Sr", 0.2259, 0.8453, 0.7058], ["Si", 0.1715, 0.1687, 0.9493], ["O", 0.6786, 0.831, 0.6136], ["Sr", 0.1207, 0.6786, 0.6374], ["O", 0.4843, 0.3291, 0.9163], ["Sr", 0.4424, 0.3404, 0.7724], ["O", 0.7609, 0.9981, 0.8435], ["Si", 0.9919, 0.5164, 0.7069], ["O", 0.3231, 0.65, 0.6191], ["O", 0.8082, 0.6745, 0.7198], ["N", 0.6713, 0.3263, 0.6121], ["Sr", 0.9216, 0.9312, 0.9177], ["O", 0.8206, 0.8342, 0.6592], ["O", 0.1308, 0.5935, 0.7257], ["O", 0.9866, 0.3651, 0.6985], ["O", 0.5325, 0.3478, 0.6563], ["O", 0.6838, 0.9222, 0.7365], ["O", 0.1228, 0.2757, 0.6129], ["O", 0.4705, 0.5499, 0.6831], ["Sr", 0.1135, 0.5612, 0.8618], ["Sr", 0.4873, 0.1538, 0.8313], ["Si", 0.4241, 0.0482, 0.752], ["O", 0.3241, 0.0324, 0.8661], ["Sr", 0.3269, 0.4521, 0.6435], ["N", 0.5814, 0.4215, 0.716], ["Sr", 0.251, 0.7954, 0.8003], ["O", 0.4744, 0.9808, 0.6106], ["Si", 0.8856, 0.2359, 0.678], ["O", 0.3416, 0.6993, 0.9612], ["O", 0.4934, 0.8075, 0.9159], ["O", 0.1214, 0.9976, 0.6974], ["O", 0.397, 0.3266, 0.8267], ["O", 0.5804, 0.0962, 0.7356], ["O", 0.7262, 0.5051, 0.7664], ["O", 0.1843, 0.6688, 0.9164], ["Si", 0.7517, 0.2222, 0.8928], ["Si", 0.4407, 0.4361, 0.7075], ["O", 0.1998, 0.1551, 0.7837], ["O", 0.9529, 0.0066, 0.6154], ["Sr", 0.8466, 0.7152, 0.8007], ["O", 0.8284, 0.8343, 0.8698], ["N", 0.3291, 0.9557, 0.6579], ["O", 0.3075, 0.2743, 0.695], ["O", 0.6655, 0.6697, 0.9176], ["Si", 0.8915, 0.9635, 0.8488], ["Sr", 0.4263, 0.7125, 0.7417], ["Sr", 0.7409, 0.9754, 0.7871], ["O", 0.9548, 0.4634, 0.6137], ["Sr", 0.3615, 0.9754, 0.9086], ["O", 0.6708, 0.4629, 0.8342], ["N", 0.6145, 0.2796, 0.9617], ["O", 0.8118, 0.701, 0.9625], ["Sr", 0.1543, 0.2894, 0.8166], ["N", 0.1901, 0.3294, 0.9563], ["O", 0.1752, 0.123, 0.9177], ["Si", 0.5218, 0.3189, 0.6242], ["O", 0.9444, 0.93, 0.763], ["O", 0.8517, 0.7249, 0.6131], ["O", 0.3709, 0.4649, 0.7342], ["Sr", 0.7004, 0.5015, 0.8888], ["O", 0.0235, 0.1054, 0.8637], ["O", 0.4986, 0.448, 0.6115], ["Si", 0.9661, 0.1688, 0.6263], ["O", 0.4546, 0.117, 0.7818], ["Si", 0.4153, 0.6408, 0.8076], ["Sr", 0.8237, 0.4123, 0.803], ["Sr", 0.3606, 0.5013, 0.9187], ["O", 0.4983, 0.8911, 0.699], ["O", 0.6391, 0.1406, 0.9179], ["O", 0.3398, 0.1967, 0.962], ["Sr", 0.1314, 0.3884, 0.7465], ["O", 0.752, 0.1122, 0.6956], ["O", 0.8399, 0.3887, 0.8986], ["O", 0.5033, 0.5066, 0.868], ["Si", 0.2258, 0.133, 0.7161], ["N", 0.5305, 0.4899, 0.9613], ["O", 0.1923, 0.8887, 0.6102], ["Sr", 0.2947, 0.2279, 0.8772], ["O", 0.8069, 0.3014, 0.658], ["N", 0.8324, 0.1813, 0.6121], ["O", 0.2868, 0.5148, 0.7888], ["Si", 0.8195, 0.8409, 0.6267], ["O", 0.715, 0.1594, 0.81], ["O", 0.007, 0.613, 0.6807], ["N", 0.3477, 0.1088, 0.7301], ["O", 0.8416, 0.4573, 0.7226], ["O", 0.6122, 0.7755, 0.9624], ["O", 0.8738, 0.1698, 0.8964], ["Si", 0.736, 0.5192, 0.7332], ["Sr", 0.8795, 0.9097, 0.7141], ["Si", 0.0565, 0.0929, 0.7672], ["O", 0.9327, 0.9427, 0.8188], ["Si", 0.1828, 0.686, 0.9488], ["O", 0.0583, 0.5467, 0.9635], ["Sr", 0.5211, 0.8653, 0.6489], ["Si", 0.5018, 0.8269, 0.9484], ["Sr", 0.7248, 0.5812, 0.6728], ["Si", 0.4976, 0.326, 0.9491], ["Si", 0.8114, 0.318, 0.6242]]}, "structure_after_r2scan": {"lattice_angstrom": [[9.567, 5.524, 0.0], [-9.567, 5.524, 0.0], [0.0, 0.0, 48.754]], "sites_fractional": [["Ga", 0.9923, 0.4931, 0.5758], ["Ga", 0.168, 0.8391, 0.5736], ["Ga", 0.9962, 0.9996, 0.5738], ["Ga", 0.16, 0.3261, 0.5757], ["Ga", 0.3309, 0.6615, 0.5812], ["Ga", 0.3365, 0.1631, 0.577], ["Ga", 0.498, 0.4909, 0.5755], ["Ga", 0.6615, 0.8293, 0.5758], ["Ga", 0.4982, 0.9971, 0.5742], ["Ga", 0.665, 0.3306, 0.5739], ["Ga", 0.8316, 0.6694, 0.5759], ["Ga", 0.8274, 0.1638, 0.5741], ["N", 0.1639, 0.6638, 0.5651], ["N", 0.3348, 0.0007, 0.5606], ["N", 0.1672, 0.1626, 0.5631], ["N", 0.3298, 0.4954, 0.5647], ["N", 0.4945, 0.8257, 0.5635], ["N", 0.4978, 0.3279, 0.5611], ["N", 0.662, 0.6626, 0.5629], ["N", 0.8287, 0.9964, 0.5619], ["N", 0.6634, 0.1629, 0.5609], ["N", 0.8321, 0.5034, 0.5623], ["N", 0.9978, 0.8344, 0.5619], ["N", 0.9985, 0.3319, 0.5616], ["Ga", 0.1671, 0.6658, 0.5235], ["Ga", 0.3342, 0.0013, 0.5216], ["Ga", 0.1678, 0.1665, 0.5225], ["Ga", 0.3329, 0.5001, 0.5235], ["Ga", 0.4986, 0.8315, 0.523], ["Ga", 0.4994, 0.3323, 0.5219], ["Ga", 0.666, 0.666, 0.5226], ["Ga", 0.8322, 0.9995, 0.5219], ["Ga", 0.6659, 0.166, 0.5216], ["Ga", 0.8334, 0.501, 0.5223], ["Ga", 0.9996, 0.8333, 0.5219], ["Ga", 0.0002, 0.3336, 0.522], ["N", 0.0, 0.5, 0.5091], ["N", 0.1667, 0.8333, 0.5091], ["N", 0.0, 0.0, 0.5091], ["N", 0.1667, 0.3333, 0.5091], ["N", 0.3333, 0.6667, 0.5091], ["N", 0.3333, 0.1667, 0.5091], ["N", 0.5, 0.5, 0.5091], ["N", 0.6667, 0.8333, 0.5091], ["N", 0.5, 0.0, 0.5091], ["N", 0.6667, 0.3333, 0.5091], ["N", 0.8333, 0.6667, 0.5091], ["N", 0.8333, 0.1667, 0.5091], ["Ga", 0.0, 0.5, 0.4689], ["Ga", 0.1667, 0.8333, 0.4689], ["Ga", 0.0, 0.0, 0.4689], ["Ga", 0.1667, 0.3333, 0.4689], ["Ga", 0.3333, 0.6667, 0.4689], ["Ga", 0.3333, 0.1667, 0.4689], ["Ga", 0.5, 0.5, 0.4689], ["Ga", 0.6667, 0.8333, 0.4689], ["Ga", 0.5, 0.0, 0.4689], ["Ga", 0.6667, 0.3333, 0.4689], ["Ga", 0.8333, 0.6667, 0.4689], ["Ga", 0.8333, 0.1667, 0.4689], ["N", 0.1667, 0.6667, 0.4558], ["N", 0.3333, 1.0, 0.4558], ["N", 0.1667, 0.1667, 0.4558], ["N", 0.3333, 0.5, 0.4558], ["N", 0.5, 0.8333, 0.4558], ["N", 0.5, 0.3333, 0.4558], ["N", 0.6667, 0.6667, 0.4558], ["N", 0.8333, 1.0, 0.4558], ["N", 0.6667, 0.1667, 0.4558], ["N", 0.8333, 0.5, 0.4558], ["N", 0.0, 0.8333, 0.4558], ["N", 1.0, 0.3333, 0.4558], ["Ga", 0.1667, 0.6667, 0.4157], ["Ga", 0.3333, 1.0, 0.4157], ["Ga", 0.1667, 0.1667, 0.4157], ["Ga", 0.3333, 0.5, 0.4157], ["Ga", 0.5, 0.8333, 0.4157], ["Ga", 0.5, 0.3333, 0.4157], ["Ga", 0.6667, 0.6667, 0.4157], ["Ga", 0.8333, 1.0, 0.4157], ["Ga", 0.6667, 0.1667, 0.4157], ["Ga", 0.8333, 0.5, 0.4157], ["Ga", 0.0, 0.8333, 0.4157], ["Ga", 1.0, 0.3333, 0.4157], ["N", 0.0, 0.5, 0.4025], ["N", 0.1667, 0.8333, 0.4025], ["N", 0.0, 0.0, 0.4025], ["N", 0.1667, 0.3333, 0.4025], ["N", 0.3333, 0.6667, 0.4025], ["N", 0.3333, 0.1667, 0.4025], ["N", 0.5, 0.5, 0.4025], ["N", 0.6667, 0.8333, 0.4025], ["N", 0.5, 0.0, 0.4025], ["N", 0.6667, 0.3333, 0.4025], ["N", 0.8333, 0.6667, 0.4025], ["N", 0.8333, 0.1667, 0.4025], ["Ga", 0.0, 0.5, 0.3624], ["Ga", 0.1667, 0.8333, 0.3624], ["Ga", 0.0, 0.0, 0.3624], ["Ga", 0.1667, 0.3333, 0.3624], ["Ga", 0.3333, 0.6667, 0.3624], ["Ga", 0.3333, 0.1667, 0.3624], ["Ga", 0.5, 0.5, 0.3624], ["Ga", 0.6667, 0.8333, 0.3624], ["Ga", 0.5, 0.0, 0.3624], ["Ga", 0.6667, 0.3333, 0.3624], ["Ga", 0.8333, 0.6667, 0.3624], ["Ga", 0.8333, 0.1667, 0.3624], ["N", 0.1667, 0.6667, 0.3493], ["N", 0.3333, 1.0, 0.3493], ["N", 0.1667, 0.1667, 0.3493], ["N", 0.3333, 0.5, 0.3493], ["N", 0.5, 0.8333, 0.3493], ["N", 0.5, 0.3333, 0.3493], ["N", 0.6667, 0.6667, 0.3493], ["N", 0.8333, 1.0, 0.3493], ["N", 0.6667, 0.1667, 0.3493], ["N", 0.8333, 0.5, 0.3493], ["N", 0.0, 0.8333, 0.3493], ["N", 1.0, 0.3333, 0.3493], ["H", 0.3333, 1.0, 0.3284], ["H", 0.1667, 0.1667, 0.3284], ["H", 0.3333, 0.5, 0.3284], ["H", 0.5, 0.8333, 0.3284], ["H", 0.6667, 0.6667, 0.3284], ["H", 0.6667, 0.1667, 0.3284], ["H", 0.8333, 0.5, 0.3284], ["H", 0.0, 0.8333, 0.3284], ["H", 1.0, 0.3333, 0.3284], ["Ga", 0.0086, 0.5083, 0.9993], ["Ga", 0.1678, 0.8395, 0.9999], ["Ga", 0.0067, 0.0066, 0.9982], ["Ga", 0.1748, 0.3345, 0.9952], ["Ga", 0.3337, 0.6689, 0.0018], ["Ga", 0.3353, 0.1705, 0.0014], ["Ga", 0.5026, 0.4984, 0.9998], ["Ga", 0.6658, 0.8315, 0.0023], ["Ga", 0.5032, 0.9994, 0.0003], ["Ga", 0.665, 0.3305, 0.9997], ["Ga", 0.8364, 0.6738, 0.0], ["Ga", 0.8357, 0.1711, 0.0], ["N", 0.1708, 0.6732, 0.0139], ["N", 0.3374, 0.0033, 0.0125], ["N", 0.1717, 0.1729, 0.0141], ["N", 0.3367, 0.5033, 0.0118], ["N", 0.5003, 0.8326, 0.0141], ["N", 0.5026, 0.3351, 0.0143], ["N", 0.6674, 0.6669, 0.014], ["N", 0.8332, 0.0012, 0.0119], ["N", 0.6682, 0.167, 0.0142], ["N", 0.8361, 0.5027, 0.0109], ["N", 0.0022, 0.8365, 0.0133], ["N", 0.0068, 0.3385, 0.0112], ["Ga", 0.1669, 0.6676, 0.0536], ["Ga", 0.3339, 0.0007, 0.0529], ["Ga", 0.1671, 0.168, 0.053], ["Ga", 0.333, 0.499, 0.0524], ["Ga", 0.4999, 0.8334, 0.0539], ["Ga", 0.5002, 0.3334, 0.0536], ["Ga", 0.6664, 0.666, 0.0536], ["Ga", 0.8342, 0.0008, 0.0527], ["Ga", 0.6669, 0.1668, 0.0534], ["Ga", 0.8337, 0.5002, 0.0523], ["Ga", 0.0004, 0.8343, 0.0529], ["Ga", 0.0021, 0.3343, 0.052], ["N", 0.0, 0.5, 0.0664], ["N", 0.1667, 0.8333, 0.0664], ["N", 0.0, 0.0, 0.0664], ["N", 0.1667, 0.3333, 0.0664], ["N", 0.3333, 0.6667, 0.0664], ["N", 0.3333, 0.1667, 0.0664], ["N", 0.5, 0.5, 0.0664], ["N", 0.6667, 0.8333, 0.0664], ["N", 0.5, 0.0, 0.0664], ["N", 0.6667, 0.3333, 0.0664], ["N", 0.8333, 0.6667, 0.0664], ["N", 0.8333, 0.1667, 0.0664], ["Ga", 0.0, 0.5, 0.1065], ["Ga", 0.1667, 0.8333, 0.1065], ["Ga", 0.0, 0.0, 0.1065], ["Ga", 0.1667, 0.3333, 0.1065], ["Ga", 0.3333, 0.6667, 0.1065], ["Ga", 0.3333, 0.1667, 0.1065], ["Ga", 0.5, 0.5, 0.1065], ["Ga", 0.6667, 0.8333, 0.1065], ["Ga", 0.5, 0.0, 0.1065], ["Ga", 0.6667, 0.3333, 0.1065], ["Ga", 0.8333, 0.6667, 0.1065], ["Ga", 0.8333, 0.1667, 0.1065], ["N", 0.1667, 0.6667, 0.1197], ["N", 0.3333, 1.0, 0.1197], ["N", 0.1667, 0.1667, 0.1197], ["N", 0.3333, 0.5, 0.1197], ["N", 0.5, 0.8333, 0.1197], ["N", 0.5, 0.3333, 0.1197], ["N", 0.6667, 0.6667, 0.1197], ["N", 0.8333, 1.0, 0.1197], ["N", 0.6667, 0.1667, 0.1197], ["N", 0.8333, 0.5, 0.1197], ["N", 0.0, 0.8333, 0.1197], ["N", 1.0, 0.3333, 0.1197], ["Ga", 0.1667, 0.6667, 0.1598], ["Ga", 0.3333, 1.0, 0.1598], ["Ga", 0.1667, 0.1667, 0.1598], ["Ga", 0.3333, 0.5, 0.1598], ["Ga", 0.5, 0.8333, 0.1598], ["Ga", 0.5, 0.3333, 0.1598], ["Ga", 0.6667, 0.6667, 0.1598], ["Ga", 0.8333, 1.0, 0.1598], ["Ga", 0.6667, 0.1667, 0.1598], ["Ga", 0.8333, 0.5, 0.1598], ["Ga", 0.0, 0.8333, 0.1598], ["Ga", 1.0, 0.3333, 0.1598], ["N", 0.0, 0.5, 0.1729], ["N", 0.1667, 0.8333, 0.1729], ["N", 0.0, 0.0, 0.1729], ["N", 0.1667, 0.3333, 0.1729], ["N", 0.3333, 0.6667, 0.1729], ["N", 0.3333, 0.1667, 0.1729], ["N", 0.5, 0.5, 0.1729], ["N", 0.6667, 0.8333, 0.1729], ["N", 0.5, 0.0, 0.1729], ["N", 0.6667, 0.3333, 0.1729], ["N", 0.8333, 0.6667, 0.1729], ["N", 0.8333, 0.1667, 0.1729], ["Ga", 0.0, 0.5, 0.2131], ["Ga", 0.1667, 0.8333, 0.2131], ["Ga", 0.0, 0.0, 0.2131], ["Ga", 0.1667, 0.3333, 0.2131], ["Ga", 0.3333, 0.6667, 0.2131], ["Ga", 0.3333, 0.1667, 0.2131], ["Ga", 0.5, 0.5, 0.2131], ["Ga", 0.6667, 0.8333, 0.2131], ["Ga", 0.5, 0.0, 0.2131], ["Ga", 0.6667, 0.3333, 0.2131], ["Ga", 0.8333, 0.6667, 0.2131], ["Ga", 0.8333, 0.1667, 0.2131], ["N", 0.1667, 0.6667, 0.2262], ["N", 0.3333, 1.0, 0.2262], ["N", 0.1667, 0.1667, 0.2262], ["N", 0.3333, 0.5, 0.2262], ["N", 0.5, 0.8333, 0.2262], ["N", 0.5, 0.3333, 0.2262], ["N", 0.6667, 0.6667, 0.2262], ["N", 0.8333, 1.0, 0.2262], ["N", 0.6667, 0.1667, 0.2262], ["N", 0.8333, 0.5, 0.2262], ["N", 0.0, 0.8333, 0.2262], ["N", 1.0, 0.3333, 0.2262], ["H", 0.3333, 1.0, 0.2471], ["H", 0.1667, 0.1667, 0.2471], ["H", 0.3333, 0.5, 0.2471], ["H", 0.5, 0.8333, 0.2471], ["H", 0.6667, 0.6667, 0.2471], ["H", 0.6667, 0.1667, 0.2471], ["H", 0.8333, 0.5, 0.2471], ["H", 0.0, 0.8333, 0.2471], ["H", 1.0, 0.3333, 0.2471], ["O", 0.126, 0.1772, 0.7358], ["Sr", 0.566, 0.2395, 0.6969], ["O", 0.3636, 0.7113, 0.8414], ["N", 0.9573, 0.3225, 0.8454], ["N", 0.5391, 0.9854, 0.962], ["Si", 0.6567, 0.1542, 0.9517], ["N", 0.6727, 0.1877, 0.8656], ["Si", 0.663, 0.6533, 0.95], ["N", 0.1707, 0.4039, 0.8868], ["O", 0.1763, 0.8306, 0.9621], ["Si", 0.3455, 0.9949, 0.626], ["O", 0.0402, 0.6719, 0.8198], ["O", 0.8133, 0.1977, 0.9629], ["N", 0.9775, 0.1811, 0.6608], ["Si", 0.6289, 0.0057, 0.7191], ["Si", 0.026, 0.2788, 0.873], ["Sr", 0.6109, 0.776, 0.8724], ["N", 0.0406, 0.0313, 0.9619], ["O", 0.4983, 0.8317, 0.7959], ["Si", 0.5445, 0.5079, 0.8367], ["O", 0.3331, 0.8952, 0.7553], ["N", 0.5732, 0.6573, 0.8211], ["Sr", 0.1328, 0.0374, 0.6525], ["Sr", 0.0164, 0.3592, 0.933], ["O", 0.9979, 0.2153, 0.7765], ["N", 0.3688, 0.1609, 0.6164], ["Si", 0.7868, 0.1862, 0.8421], ["Sr", 0.2312, 0.8572, 0.7078], ["Si", 0.1784, 0.1731, 0.9488], ["O", 0.6767, 0.8311, 0.6145], ["Sr", 0.1243, 0.6766, 0.6379], ["O", 0.4904, 0.3289, 0.916], ["Sr", 0.4506, 0.3592, 0.7717], ["O", 0.781, 0.0305, 0.8459], ["Si", 0.9774, 0.5203, 0.7052], ["O", 0.3217, 0.6442, 0.6192], ["O", 0.8275, 0.6935, 0.7203], ["N", 0.6687, 0.3239, 0.6126], ["Sr", 0.9786, 0.8859, 0.9224], ["O", 0.8367, 0.8444, 0.6588], ["O", 0.1088, 0.6017, 0.7255], ["O", 0.9825, 0.372, 0.6979], ["O", 0.5368, 0.3523, 0.6575], ["O", 0.6855, 0.9299, 0.7391], ["O", 0.1226, 0.2784, 0.6133], ["O", 0.4786, 0.5696, 0.6825], ["Sr", 0.1317, 0.5933, 0.8648], ["Sr", 0.5216, 0.2038, 0.8287], ["Si", 0.428, 0.064, 0.7532], ["O", 0.3347, 0.0301, 0.8557], ["Sr", 0.3268, 0.4421, 0.6456], ["N", 0.5819, 0.4512, 0.7197], ["Sr", 0.2765, 0.8627, 0.8118], ["O", 0.4711, 0.9769, 0.6116], ["Si", 0.8837, 0.2368, 0.6782], ["O", 0.3405, 0.7106, 0.9607], ["O", 0.5003, 0.8096, 0.9158], ["O", 0.1307, 0.0169, 0.6989], ["O", 0.4134, 0.3597, 0.8254], ["O", 0.5826, 0.1021, 0.7372], ["O", 0.7485, 0.528, 0.7673], ["O", 0.1898, 0.7116, 0.9155], ["Si", 0.7668, 0.2389, 0.8944], ["Si", 0.4444, 0.4651, 0.7088], ["O", 0.2104, 0.1795, 0.7859], ["O", 0.9517, 0.0088, 0.6149], ["Sr", 0.8603, 0.7371, 0.8029], ["O", 0.8677, 0.8806, 0.8745], ["N", 0.3153, 0.9385, 0.6581], ["O", 0.315, 0.3012, 0.6972], ["O", 0.6765, 0.6709, 0.9175], ["Si", 0.9126, 0.9962, 0.8507], ["Sr", 0.4272, 0.7347, 0.7509], ["Sr", 0.7556, 0.001, 0.7899], ["O", 0.9518, 0.463, 0.614], ["Sr", 0.4221, 0.9765, 0.8942], ["O", 0.6851, 0.4882, 0.8347], ["N", 0.6182, 0.2793, 0.962], ["O", 0.8169, 0.7078, 0.9631], ["Sr", 0.1743, 0.3309, 0.8167], ["N", 0.199, 0.3331, 0.957], ["O", 0.1844, 0.132, 0.917], ["Si", 0.521, 0.3174, 0.6256], ["O", 0.9542, 0.9563, 0.7651], ["O", 0.8507, 0.7269, 0.6128], ["O", 0.371, 0.4975, 0.7345], ["Sr", 0.704, 0.4953, 0.8889], ["O", 0.0504, 0.148, 0.8604], ["O", 0.4966, 0.4447, 0.6122], ["Si", 0.967, 0.1719, 0.6267], ["O", 0.4643, 0.1419, 0.7821], ["Si", 0.437, 0.6861, 0.8136], ["Sr", 0.8648, 0.4477, 0.8054], ["Sr", 0.3764, 0.4994, 0.9164], ["O", 0.4973, 0.8952, 0.7013], ["O", 0.6525, 0.1417, 0.9184], ["O", 0.3457, 0.2008, 0.9622], ["Sr", 0.1275, 0.4024, 0.7431], ["O", 0.7562, 0.117, 0.6975], ["O", 0.8468, 0.4009, 0.9033], ["O", 0.5118, 0.5136, 0.8699], ["Si", 0.2377, 0.1548, 0.7165], ["N", 0.5386, 0.491, 0.9613], ["O", 0.1885, 0.8864, 0.6103], ["Sr", 0.2962, 0.2216, 0.875], ["O", 0.8017, 0.2977, 0.6583], ["N", 0.8319, 0.1817, 0.6126], ["O", 0.3148, 0.562, 0.7934], ["Si", 0.8206, 0.8442, 0.6264], ["O", 0.7313, 0.1907, 0.8117], ["O", 0.9889, 0.6111, 0.6785], ["N", 0.3605, 0.1309, 0.7305], ["O", 0.8208, 0.4539, 0.7192], ["O", 0.6082, 0.7705, 0.9625], ["O", 0.8902, 0.1922, 0.8952], ["Si", 0.7435, 0.5398, 0.7342], ["Sr", 0.8877, 0.9274, 0.717], ["Si", 0.0693, 0.1191, 0.7687], ["O", 0.9365, 0.9581, 0.8207], ["Si", 0.1844, 0.7025, 0.9482], ["O", 0.0646, 0.5556, 0.9621], ["Sr", 0.5096, 0.8553, 0.6515], ["Si", 0.5039, 0.8297, 0.9482], ["Sr", 0.7332, 0.5946, 0.6735], ["Si", 0.503, 0.3258, 0.9488], ["Si", 0.8093, 0.3169, 0.6245]]}, "definitions": "The barrier for holes is the channel's valence edge less the insulator's, and that for electrons is the insulator's conduction edge less the channel's. By our own rule, the glass's valence edge passes over one filled level for every 20 anions, which in oxides usually puts it 0.2 to 0.7 eV under the highest, and with nitrogen can put it further. Its conduction edge passes over up to as many empty levels that are spread over fewer than ten atoms.", "notes_on_the_results": {"known_limit": "Against 12 measured cases on GaN and SiC, ten of this method's conduction edges were within about 0.8 eV, as often high as low. MgO's was about 3 eV too low, and that of an oxide of Al and Ti 1.5 eV too high. So a change in the barrier for electrons between insulators was no better than predicting none. "}, "run_times": ["r²SCAN and HSE06 on the channel's crystal (4 atoms): 11 s on 16 vCPUs (Intel Xeon).", "melt, quench and vibrations of the glass with PET-MAD, 6 runs (109 atoms): 3,058 to 3,167 s each on 4 vCPUs (AMD EPYC).", "r²SCAN relaxation of the glass in the DFT code, 6 runs (109 atoms): 121 to 418 s each on 16 vCPUs (AMD EPYC, Intel Xeon).", "levels of the glass in the DFT code, once with HSE06 and twice with dielectric-dependent PBE0, 6 runs (109 atoms): 290 to 366 s each on 16 vCPUs (Intel Xeon).", "melt and quench of the insulator on the channel with PET-MAD, 10 runs (294 atoms): 834 to 1,782 s each on 16 vCPUs (AMD EPYC, Intel Xeon).", "r²SCAN relaxation of the stack in the DFT code, 10 runs (384 atoms): 383 to 1,456 s each on 16 vCPUs (Intel Xeon)."]}